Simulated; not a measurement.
{"formula": "K2GaAlF6", "space_group": "R-3", "property": "spin–orbit splittings at the band edges", "method": {"name": "r²SCAN with spin–orbit coupling", "program": "dft", "known_error": "In our tests on 11 semiconductors with no atom heavier than tellurium, r²SCAN's split-off energies were typically 5% under the measured ones (in Carrier and Wei, arXiv:cond-mat/0403409), while its gaps are usually too narrow, and its spin splittings have had only one test against measurement (Sakano et al., arXiv:1205.3005)."}, "notes": ["The bands, and so the gap, were made self-consistent with spin–orbit coupling, with no atom moved.", "The crystal has an inversion, which with time reversal keeps every level twofold, so no band's spins are split.", "Coordinates of k are in the reciprocal axes of the conventional cell.", "The remaining notes are on the crystal's structure and ground state.", "The gap of a halide in r²SCAN is typically 25 to 35% too narrow, by our tests."], "structure": {"cell": {"a": 6.096, "c": 14.192}, "sites": [["K", "6c", 0, 0, 0.2538], ["Ga", "3a", 0, 0, 0], ["Al", "3b", 0, 0, 0.5], ["F", "18f", 0.0623, 0.4664, 0.2405]], "relaxed_in": "r²SCAN", "starting_structure": "a calculated one from the Alexandria database"}, "values": {"r²SCAN_gap_without_the_coupling_eV": 4.84, "r²SCAN_gap_with_the_coupling_eV": 4.84, "valence_top_at": "near k = (0.25, 0.5, 0.5)", "conduction_bottom_at": "zone-boundary point k = (0, 0, 1.5)", "valence_spin_splitting_meV": 0, "valence_spin_splitting_coefficient_α_eV_Å": 0, "conduction_spin_splitting_meV": 0, "conduction_spin_splitting_coefficient_α_eV_Å": 0}, "ground_state": {"method": "r²SCAN", "program": "dft", "energy_above_hull_meV_per_atom": 119, "magnetic_order": "none"}, "notes_on_the_results": {"notes": ["Without the coupling, neither edge is a threefold level that lies clear of the other bands, so no split-off energy is given."]}, "run_times": {"this_property": ["r²SCAN+SOC single point with band energies (10 atoms, 4×4×4 k-mesh, with a search for the band edges over many further k-points): 8 s on 16 vCPUs (Intel Xeon)."]}}